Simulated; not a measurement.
{"material": "Ni(111) on MgO(110) (rock salt structure)", "family": "metal films on oxides and halides", "design": {"metal": "Ni(111)", "substrate": "MgO(110)"}, "interface": "Ni(111) on MgO(110) (rock salt structure)", "metal_structure": "fcc", "model": "A clean film on a clean face, at 0 K. It is strained to a common cell with at least six of its atoms to a layer, and never to a smaller one or a multiple of that, even where the two lattices match, so it usually meets the face at many different sites. The work of adhesion is the work to part them, or twice the metal's surface energy if that is less. The contact angle follows from it by the Young–Dupré equation.", "method": "r²SCAN+rVV10 with PAW at 450 eV, in the DFT code. The learned potential PET-MAD searched for the face's reconstruction and the film's placing, and DFT relaxed the lowest that it found, with the ceramic's lower half held and the film's outer layers rigid. There is no dipole correction. Each material's crystal and surface energy, and an insulator's band edges, were calculated once beforehand, and aren't among this design's timed runs.", "check_against_measurements": {"summary": "The work of adhesion was compared with published wetting, mostly read at second hand (Harding 1970, Ogino 1973, Li 1992, Gladkikh 2015, and others). Nearly all is of liquid drops, whose works were divided by 0.78, the median ratio of the liquids' measured tensions to the calculated surface energies. On 46 pairs, changes were 0.73 J/m² off, against 0.84 for predicting none, but changes of substrate alone were no better than predicting none, and Fe, Co and Ni on silica came out about 1 J/m² too low. So the least change is supported only for a change of metal. A single contact angle, fitted to all pairs, does better, at 0.60. Pairs that reacted in the laboratory were left out, though some are allowed here, such as Ti on MgO. The angle was not scored, and the height and the barrier are unchecked. Three pairs that were found later, on Y₂O₃ and BaTiO₃, were missed by 0.4 to 0.6 J/m², and leave those figures nearly as they are. Only 16 of the listed crystals were compared, so the rest are unchecked, as are films of Sb, Bi and compounds.", "properties": {"work of adhesion": {"bar": "missed, with an error in a change of 0.73 J/m² where at most 0.45 was allowed, and 73% of signs right where 80% were needed", "least_change_taken_as_resolved": "0.8 J/m²"}}, "failed": {"a work of adhesion's change between two substrates": "an error in a change of 0.68 J/m², against a bar of 0.45 and 0.60 for predicting no change"}}, "warnings": ["The pair was screened for reactions by a potential with no spin, which can miss this metal's."], "work_of_adhesion_J_per_m2": 1.96, "work_to_part_J_per_m2": 1.96, "work_to_part_before_sides_relax_J_per_m2": 2.35, "work_to_part_by_PET_MAD_J_per_m2": 1.66, "given_back_as_sides_relax_J_per_m2": {"film": 0.35, "ceramic": 0.05}, "contact_angle_degrees": 102, "metal_surface_energy_J_per_m2": 2.47, "ceramic_surface_energy_mean_of_both_faces_J_per_m2": 2.67, "first_layer_above_highest_ceramic_atom_angstrom": 2.11, "first_layer_to_nearest_ceramic_atom": {"Ni–O": {"least_angstrom": 2.01, "mean_angstrom": 2.58, "film_atoms": 12, "film_atoms_near_the_least": 5, "near_means_within_angstrom": 0.35}, "Ni–Mg": {"least_angstrom": 2.46, "mean_angstrom": 2.66, "film_atoms": 12, "film_atoms_near_the_least": 9, "near_means_within_angstrom": 0.35}}, "in_the_top_angstrom_of_a_cell_of_the_bare_face": "1 O and 1 Mg", "area_angstrom2": 62.2, "film_principal_strains": [0.0085, -0.0118], "angle_as_laid_between_film_shortest_in_plane_bond_and_face_shortest_repeat_degrees": 25.2, "k_mesh": [4, 3, 1], "electron_barrier_with_HSE06_edges_eV": 3.14, "ceramic_HSE06_gap_on_its_mesh_eV": 6.61, "barrier_range_over_the_middle_atoms_eV": 0.27, "barrier_definition": "The bulk's HSE06 conduction edge, lined up on the electrostatic potential at the slab's middle atoms, less the slab's r²SCAN+rVV10 Fermi level. The range is the span of those atoms' line-ups. That span is between single sites of a thin, relaxed slab, and isn't the mean's error. In 173 test designs the innermost atoms alone moved the mean by at most about 0.25 eV.", "bulk_HSE06_and_r2SCAN_edges_seconds_on_16_CPUs": 3, "structure_relaxed_by_PET_MAD": {"cell_angstrom": [[-5.933, 4.195, 0.0], [-2.966, -8.39, 0.0], [0.0, 0.0, 26.484]], "elements": ["O", "O", "O", "O", "O", "Mg", "Mg", "Mg", "Mg", "Mg", "O", "O", "O", "O", "O", "Mg", "Mg", "Mg", "Mg", "Mg", "O", "O", "O", "O", "O", "Mg", "Mg", "Mg", "Mg", "Mg", "O", "O", "O", "O", "O", "Mg", "Mg", "Mg", "Mg", "Mg", "O", "O", "O", "O", "O", "Mg", "Mg", "Mg", "Mg", "Mg", "O", "O", "O", "O", "O", "Mg", "Mg", "Mg", "Mg", "Mg", "Ni", "Ni", "Ni", "Ni", "Ni", "Ni", "Ni", "Ni", "Ni", "Ni", "Ni", "Ni", "Ni", "Ni", "Ni", "Ni", "Ni", "Ni", "Ni", "Ni", "Ni", "Ni", "Ni", "Ni", "Ni", "Ni", "Ni", "Ni", "Ni", "Ni", "Ni", "Ni", "Ni", "Ni", "Ni", "Ni", "Ni", "Ni", "Ni", "Ni", "Ni", "Ni", "Ni", "Ni", "Ni", "Ni", "Ni", "Ni"], "positions_angstrom": [[-5.936, -2.095, 5.5], [-5.936, 2.1, 5.5], [-2.969, -2.095, 5.5], [-5.936, -6.29, 5.5], [-2.969, -6.29, 5.5], [-5.935, -4.196, 5.569], [-5.935, -0.0, 5.569], [-2.969, -4.196, 5.569], [-2.969, -0.0, 5.569], [-0.002, -0.0, 5.569], [-4.452, -4.195, 6.916], [-4.452, 0.0, 6.916], [-1.485, -4.195, 6.916], [-1.485, 0.0, 6.916], [-7.418, -4.195, 6.916], [-4.451, -2.098, 6.87], [-4.451, 2.097, 6.87], [-1.484, -2.098, 6.87], [-4.451, -6.293, 6.87], [-7.417, -2.098, 6.87], [-5.933, -2.098, 8.44], [-5.933, 2.098, 8.44], [-2.966, -2.098, 8.44], [-2.966, 2.098, 8.44], [-2.966, -6.293, 8.44], [-5.933, -4.195, 8.44], [-5.933, -0.0, 8.44], [-2.966, -4.195, 8.44], [-2.966, -0.0, 8.44], [0.0, 0.0, 8.44], [-4.448, -4.196, 9.904], [-4.451, 0.005, 9.909], [-1.483, -4.193, 9.908], [-1.477, -0.001, 9.909], [-7.42, -4.2, 9.908], [-4.448, -2.092, 9.873], [-4.449, 2.096, 9.895], [-1.481, -2.097, 9.891], [-4.447, -6.3, 9.89], [-7.419, -2.098, 9.887], [-5.948, -2.091, 11.37], [-5.935, 2.085, 11.429], [-2.946, -2.091, 11.378], [-2.963, 2.1, 11.406], [-2.969, -6.297, 11.404], [-5.919, -4.196, 11.42], [-5.953, -0.011, 11.456], [-2.965, -4.188, 11.433], [-2.961, 0.004, 11.433], [0.007, -0.003, 11.46], [-4.442, -4.112, 12.835], [-4.44, -0.059, 12.837], [-1.539, -4.234, 12.86], [-1.502, 0.033, 12.831], [-7.353, -4.215, 12.822], [-4.458, -2.084, 12.724], [-4.453, 2.074, 12.829], [-1.482, -2.096, 12.834], [-4.438, -6.257, 12.811], [-7.411, -2.128, 12.812], [-11.132, -6.366, 15.154], [-13.043, -4.844, 14.777], [-13.288, -7.617, 14.796], [-13.551, -9.906, 15.184], [-10.743, -3.962, 14.751], [-14.993, -3.514, 15.042], [-15.154, -6.046, 15.092], [-15.64, -8.461, 14.71], [-12.738, -2.49, 15.177], [-11.148, -8.787, 14.752], [-17.493, -7.014, 15.085], [-14.783, -1.162, 15.075], [-10.248, -5.239, 17.016], [-12.196, -3.899, 16.962], [-12.56, -6.304, 16.942], [-12.656, -8.721, 16.966], [-12.976, -11.225, 17.015], [-14.204, -2.448, 17.042], [-14.431, -4.875, 17.002], [-14.692, -7.398, 16.931], [-14.942, -9.763, 17.056], [-16.425, -3.5, 17.004], [-16.656, -5.923, 16.99], [-16.897, -8.383, 16.99], [-9.431, -4.102, 18.983], [-11.409, -2.704, 18.983], [-11.656, -5.151, 18.983], [-11.904, -7.598, 18.983], [-12.151, -10.046, 18.983], [-13.387, -1.305, 18.983], [-13.634, -3.753, 18.983], [-13.881, -6.2, 18.983], [-14.128, -8.647, 18.983], [-15.612, -2.354, 18.983], [-15.859, -4.802, 18.983], [-16.106, -7.249, 18.983], [-11.08, -6.433, 20.984], [-13.057, -5.034, 20.984], [-13.304, -7.482, 20.984], [-13.552, -9.929, 20.984], [-10.832, -3.986, 20.984], [-15.035, -3.636, 20.984], [-15.282, -6.083, 20.984], [-15.529, -8.53, 20.984], [-12.81, -2.587, 20.984], [-11.327, -8.88, 20.984], [-17.507, -7.132, 20.984], [-14.788, -1.189, 20.984]]}, "structure_relaxed_by_DFT": {"cell_angstrom": [[-5.933, 4.195, 0.0], [-2.966, -8.39, 0.0], [0.0, 0.0, 26.484]], "elements": ["O", "O", "O", "O", "O", "Mg", "Mg", "Mg", "Mg", "Mg", "O", "O", "O", "O", "O", "Mg", "Mg", "Mg", "Mg", "Mg", "O", "O", "O", "O", "O", "Mg", "Mg", "Mg", "Mg", "Mg", "O", "O", "O", "O", "O", "Mg", "Mg", "Mg", "Mg", "Mg", "O", "O", "O", "O", "O", "Mg", "Mg", "Mg", "Mg", "Mg", "O", "O", "O", "O", "O", "Mg", "Mg", "Mg", "Mg", "Mg", "Ni", "Ni", "Ni", "Ni", "Ni", "Ni", "Ni", "Ni", "Ni", "Ni", "Ni", "Ni", "Ni", "Ni", "Ni", "Ni", "Ni", "Ni", "Ni", "Ni", "Ni", "Ni", "Ni", "Ni", "Ni", "Ni", "Ni", "Ni", "Ni", "Ni", "Ni", "Ni", "Ni", "Ni", "Ni", "Ni", "Ni", "Ni", "Ni", "Ni", "Ni", "Ni", "Ni", "Ni", "Ni", "Ni", "Ni", "Ni"], "positions_angstrom": [[-5.936, -2.095, 5.5], [-5.936, 2.1, 5.5], [-2.969, -2.095, 5.5], [-5.936, -6.29, 5.5], [-2.969, -6.29, 5.5], [-5.935, -4.196, 5.569], [-5.935, -0.0, 5.569], [-2.969, -4.196, 5.569], [-2.969, -0.0, 5.569], [-0.002, -0.0, 5.569], [-4.452, -4.195, 6.916], [-4.452, 0.0, 6.916], [-1.485, -4.195, 6.916], [-1.485, 0.0, 6.916], [-7.418, -4.195, 6.916], [-4.451, -2.098, 6.87], [-4.451, 2.097, 6.87], [-1.484, -2.098, 6.87], [-4.451, -6.293, 6.87], [-7.417, -2.098, 6.87], [-5.933, -2.098, 8.44], [-5.933, 2.098, 8.44], [-2.966, -2.098, 8.44], [-2.966, 2.098, 8.44], [-2.966, -6.293, 8.44], [-5.933, -4.195, 8.44], [-5.933, 0.0, 8.44], [-2.966, -4.195, 8.44], [-2.966, 0.0, 8.44], [0.0, 0.0, 8.44], [-4.446, -4.196, 9.906], [-4.45, 0.004, 9.909], [-1.482, -4.193, 9.911], [-1.477, 0.0, 9.904], [-7.417, -4.198, 9.905], [-4.447, -2.093, 9.868], [-4.448, 2.098, 9.886], [-1.48, -2.096, 9.884], [-4.446, -6.297, 9.883], [-7.418, -2.096, 9.882], [-5.944, -2.092, 11.372], [-5.931, 2.086, 11.418], [-2.947, -2.092, 11.377], [-2.96, 2.1, 11.4], [-2.962, -6.288, 11.402], [-5.919, -4.196, 11.414], [-5.946, -0.007, 11.448], [-2.958, -4.186, 11.433], [-2.962, 0.005, 11.422], [0.009, -0.001, 11.444], [-4.439, -4.119, 12.83], [-4.441, -0.054, 12.837], [-1.511, -4.215, 12.868], [-1.495, 0.026, 12.804], [-7.366, -4.212, 12.806], [-4.452, -2.084, 12.709], [-4.447, 2.078, 12.803], [-1.483, -2.077, 12.808], [-4.435, -6.269, 12.791], [-7.405, -2.129, 12.796], [-11.137, -6.372, 15.16], [-13.055, -4.895, 14.823], [-13.305, -7.584, 14.834], [-13.561, -9.909, 15.177], [-10.766, -3.969, 14.765], [-15.029, -3.563, 14.998], [-15.204, -6.07, 15.122], [-15.618, -8.491, 14.724], [-12.755, -2.515, 15.176], [-11.214, -8.821, 14.784], [-17.505, -7.044, 15.1], [-14.791, -1.183, 15.087], [-10.257, -5.242, 17.034], [-12.209, -3.883, 16.99], [-12.537, -6.303, 16.973], [-12.686, -8.738, 16.999], [-12.98, -11.218, 17.032], [-14.217, -2.463, 17.031], [-14.445, -4.888, 17.022], [-14.699, -7.382, 16.975], [-14.952, -9.767, 17.062], [-16.441, -3.505, 17.018], [-16.669, -5.935, 17.013], [-16.918, -8.392, 17.016], [-9.437, -4.098, 19.016], [-11.415, -2.7, 19.016], [-11.662, -5.147, 19.016], [-11.909, -7.594, 19.016], [-12.157, -10.042, 19.016], [-13.393, -1.302, 19.016], [-13.64, -3.749, 19.016], [-13.887, -6.196, 19.016], [-14.134, -8.643, 19.016], [-15.618, -2.35, 19.016], [-15.865, -4.798, 19.016], [-16.112, -7.245, 19.016], [-11.085, -6.429, 21.018], [-13.063, -5.031, 21.018], [-13.31, -7.478, 21.018], [-13.557, -9.925, 21.018], [-10.838, -3.982, 21.018], [-15.041, -3.632, 21.018], [-15.288, -6.079, 21.018], [-15.535, -8.527, 21.018], [-12.816, -2.583, 21.018], [-11.333, -8.876, 21.018], [-17.513, -7.128, 21.018], [-14.794, -1.185, 21.018]]}, "run_times": ["search of a film's placings with PET-MAD (108 atoms): 84 s on 16 vCPUs (AMD EPYC).", "r²SCAN+rVV10 relaxation of a slab (108 atoms): 739 s on 60 vCPUs (AMD EPYC).", "r²SCAN+rVV10 relaxation of a slab, 4 runs (48 to 60 atoms): 39 to 595 s each on 16 vCPUs (AMD EPYC, Intel Xeon).", "r²SCAN+rVV10 levels of a slab (108 atoms): 129 s on 60 vCPUs (AMD EPYC)."]}